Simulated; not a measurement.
{"material": "HfO2, as a (101) film at +1% biaxial strain", "wanted": "its permittivity, stiffness and piezoelectric constants", "series": ["HfO2, in a cell of 32 formula units, as a film at +1% strain: the film's plane changes", "Fluorite oxides, in a cell of 32 formula units, as a (101) film at +1% strain: the host changes", "HfO2, in a cell of 32 formula units, as a (101) film: the strain changes"], "method": "Plane-wave PAW DFT in our DFT code, at 0 K, in a neutral periodic cell of 32 formula units, Hf32O64, with a smooth cutoff centred at 570 eV (510 in HSE06). Structures were searched with the learned potential PET-MAD, and relaxed on the forces of r²SCAN+rVV10. The film is a bulk cell with no surfaces, whose plane is held at this strain from the same composition's stress-free polar phase (positive is tensile). It can stretch and shear out of that plane. The other phases are clamped to that plane, each in the lowest of the orientations that fit it best. One that wasn't found may last in an orientation that fits less well. Values in r²SCAN, PBEsol and LDA are each relaxed again in that functional, on its own lattice. Gaps are between the last filled and the first empty level on four k-points that include Γ, after a search for lower electronic states, and HSE06's are on the r²SCAN+rVV10 structures. Optical permittivities and Born charges are by perturbation theory, on k-points that our DFT code refines. The ions' harmonic response, the stiffness and the Berry phases are by finite differences on the k-point (¼, ¼, ¼).", "definitions": "Permittivities are relative and at fixed strain, stiffnesses are at fixed field, and piezoelectric constants are the proper ones. All are those of one domain, with no part from moving walls, hopping defects or a change of phase. Axes 1, 2 and 3 are x, y and z, which lie along or near each cell's a, b and c. In the polar phase a is the long axis, and c points along the polarisation as counted from the fluorite structure. The tetragonal phase has a cell like the fluorite's, and its fourfold axis is that of its largest shift, which is usually a. d33f is along the normal of the film, with the plane across it clamped. A mean is a third of the trace. Stiffnesses are the slopes of the stress in the strained state, and C13 is that of σ3. The effective polar frequency is that at which one vibration with all the Born charges' strength would give the ions' part of the permittivity. The shifts are means along axis 3, for a field or a strain along it, and linearity is tested only there. Coordinations are Hoppe's effective ones.", "known_errors": ["Mean errors of r²SCAN+rVV10 against measurements at room temperature, with marks that were set beforehand: monoclinic and polar fluorites' static permittivity, 17% on 4 values (mark 25%); bulk yttria-stabilised zirconia's static permittivity, 21% on 4 values (mark 20%) and 44% on 1 change with doping, which misses; doped tetragonal and cubic films' static permittivity, 41% on 6 values (mark 25%), which misses; yttria-stabilised zirconia's optical permittivity, 9% on 1 value (mark 10%).", "For HfO2 and its alloys alone, the sizes were off by these amounts: static permittivity −31 to +145% (8 values).", "For ZrO2 and its alloys alone, the sizes were off by these amounts: static permittivity −11 to +27% (6 values); optical permittivity +9% (1 value).", "Laboratories differ by up to about half on these permittivities. Stiffnesses, piezoelectric constants, strained films and uncompensated vacancies weren't checked against measurements.", "Against denser k-meshes, in one or two doped cells, the semilocal permittivities, stiffnesses and e33 moved by 0.2% at most, and the shears' e by under 2%, but the one k-point splits tetragonal HfO2's two equal principal values by up to 6%.", "In 16 polar cells VASP, along our DFT code's patterns of shifts, differed on average by 2.9% in the ions' part of ε33, 3.7% in e33 and 0.6% in C33.", "In 3 doped hafnias, the standard deviation between two or three quasi-random arrangements was 0 to 2% in the monoclinic phase's mean static permittivity, 1 to 5% in the polar one's, 18 to 39% in the tetragonal one's and 7 to 43% in e33.", "In 5 doped zirconias, the standard deviation between two or three quasi-random arrangements was 0 to 1% in the monoclinic phase's mean static permittivity, 1 to 10% in the polar one's, 2 to 7% in the tetragonal one's and 3 to 32% in e33."], "doubts": ["Some of these results are doubtful; see the notes after them."], "phases": {"polar orthorhombic (Pca2₁)": {"mean_static_permittivity": {"r²SCAN+rVV10": 21.8, "r²SCAN": 22.6, "PBEsol": 23.2, "LDA": 21.9}, "static_permittivity_normal_to_the_film": {"r²SCAN+rVV10": 20.1, "r²SCAN": 20.7, "PBEsol": 21.1, "LDA": 20.0}, "static_permittivity_11_22_33": {"r²SCAN+rVV10": [19.1, 24.3, 21.9], "r²SCAN": [19.6, 25.4, 22.8], "PBEsol": [20.4, 26.4, 22.9], "LDA": [19.4, 24.9, 21.5]}, "mean_optical_permittivity": {"r²SCAN+rVV10": 4.73, "r²SCAN": 4.71, "PBEsol": 5.13, "LDA": 5.16}, "e33_C_per_m2": {"r²SCAN+rVV10": -1.36, "r²SCAN": -1.28, "PBEsol": -1.3, "LDA": -1.39}, "e31_C_per_m2": {"r²SCAN+rVV10": -1.78, "r²SCAN": -2.1, "PBEsol": -1.75, "LDA": -1.42}, "e32_C_per_m2": {"r²SCAN+rVV10": -1.39, "r²SCAN": -1.43, "PBEsol": -1.36, "LDA": -1.29}, "e15_C_per_m2": {"r²SCAN+rVV10": -0.26, "r²SCAN": -0.33, "PBEsol": -0.26, "LDA": -0.18}, "e24_C_per_m2": {"r²SCAN+rVV10": 0.65, "r²SCAN": 0.64, "PBEsol": 0.7, "LDA": 0.74}, "d33f_pm_per_V": {"r²SCAN+rVV10": -2.85, "r²SCAN": -3.19, "PBEsol": -2.88, "LDA": -2.45}, "C11_C22_C33_GPa": {"r²SCAN+rVV10": [386, 419, 404], "r²SCAN": [359, 416, 405], "PBEsol": [369, 400, 386], "LDA": [410, 420, 401]}, "C23_C13_C12_GPa": {"r²SCAN+rVV10": [129, 109, 141], "r²SCAN": [127, 100, 129], "PBEsol": [126, 109, 137], "LDA": [136, 126, 157]}, "C44_C55_C66_GPa": {"r²SCAN+rVV10": [95, 93, 135], "r²SCAN": [93, 86, 129], "PBEsol": [88, 86, 127], "LDA": [93, 96, 138]}, "gap_eV": {"r²SCAN+rVV10": 4.93, "r²SCAN": 4.95, "PBEsol": 4.34, "LDA": 4.32, "HSE06": 6.1}, "lattice_constants_A": {"r²SCAN+rVV10": [5.235, 5.069, 5.048], "r²SCAN": [5.251, 5.08, 5.063], "PBEsol": [5.232, 5.068, 5.046], "LDA": [5.185, 5.027, 5.002]}, "what_explains_them_in_r²SCAN+rVV10": {"angles_deg": [90.0, 91.1, 90.0], "volume_per_cation_site_A3": 33.48, "density_g_per_cm3": 10.439, "by_element": {"Hf": {"coordination": 6.8, "bond_A": 2.138, "bader_charge_e": 2.74, "mean_born_charge_e": 5.21, "shift_against_O_pm_per_MV_per_cm": 0.69, "shift_against_O_pm_per_percent_of_strain": -1.01}, "O": {"coordination": 3.4, "bond_A": 2.137, "bader_charge_e": -1.37, "mean_born_charge_e": -2.6}}, "mean_stress_in_the_plane_GPa": 3.9, "anions'_mean_polar_shift_A": 0.279, "effective_polar_frequency_per_cm": 302, "ions'_part_of_the_permittivity_33": {"linear": 17.3, "between fields of ±1 MV/cm": 17.3}, "with_the_ions_clamped": {"e33_C_per_m2": 0.62, "C33_GPa": 448}, "ions'_part_of_e33_C_per_m2": {"linear": -1.97, "between strains of ±0.5%": -1.97}}}, "tetragonal (P4₂/nmc)": {"orientation": "It has its fourfold axis at about 45° to the film's normal.", "mean_static_permittivity": {"r²SCAN+rVV10": 80.3, "r²SCAN": 111.5, "PBEsol": 85.4, "LDA": 59.6}, "static_permittivity_normal_to_the_film": {"r²SCAN+rVV10": 62.7, "r²SCAN": 88.0, "PBEsol": 66.4, "LDA": 46.4}, "static_permittivity's_principal_values": {"r²SCAN+rVV10": [16.6, 106.3, 118.0], "r²SCAN": [16.5, 146.9, 171.0], "PBEsol": [17.7, 112.4, 126.2], "LDA": [17.8, 76.8, 84.2]}, "mean_optical_permittivity": {"r²SCAN+rVV10": 4.76, "r²SCAN": 4.73, "PBEsol": 5.17, "LDA": 5.21}, "gap_eV": {"r²SCAN+rVV10": 5.23, "r²SCAN": 5.28, "PBEsol": 4.6, "LDA": 4.52, "HSE06": 6.38}, "lattice_constants_A": {"r²SCAN+rVV10": [5.187, 5.069, 5.048], "r²SCAN": [5.21, 5.08, 5.058], "PBEsol": [5.179, 5.068, 5.046], "LDA": [5.118, 5.027, 5.008]}, "share_of_Hf_and_Zr_with_eight_bonds_of_those_that_vacancies_allow": {"r²SCAN+rVV10": 1.0, "r²SCAN": 1.0, "PBEsol": 1.0, "LDA": 1.0}, "what_explains_them_in_r²SCAN+rVV10": {"angles_deg": [90.0, 91.6, 90.0], "volume_per_cation_site_A3": 33.17, "density_g_per_cm3": 10.539, "by_element": {"Hf": {"coordination": 6.5, "bond_A": 2.138, "bader_charge_e": 2.74, "mean_born_charge_e": 5.26, "shift_against_O_pm_per_MV_per_cm": 4.45}, "O": {"coordination": 3.3, "bond_A": 2.138, "bader_charge_e": -1.37, "mean_born_charge_e": -2.63}}, "mean_stress_in_the_plane_GPa": 1.7, "anions'_mean_tetragonal_shift_along_a_b_c_A": [0.27, 0.0, 0.0], "effective_polar_frequency_per_cm": 144, "ions'_part_of_the_permittivity_33": {"linear": 112.6, "between fields of ±1 MV/cm": 108.1}}}, "monoclinic (P2₁/c)": {"orientation": "It has its long axis (when stress-free) at about 45° to the film's normal, its twofold axis in the film's plane and the normal within its acute angle.", "static_permittivity_normal_to_the_film": {"r²SCAN+rVV10": 30.5, "r²SCAN": 22.4, "PBEsol": 32.8}, "static_permittivity's_principal_values": {"r²SCAN+rVV10": [16.7, 28.4, 89.7], "r²SCAN": [17.5, 27.3, 43.2], "PBEsol": [17.9, 30.7, 98.3]}, "mean_optical_permittivity": {"r²SCAN+rVV10": 4.5, "r²SCAN": 4.47, "PBEsol": 4.89}, "gap_eV": {"r²SCAN+rVV10": 5.26, "r²SCAN": 5.23, "PBEsol": 4.61, "HSE06": 6.41}, "lattice_constants_A": {"r²SCAN+rVV10": [5.122, 5.069, 5.527], "r²SCAN": [5.134, 5.08, 5.555], "PBEsol": [5.121, 5.068, 5.529]}, "no_value": {"LDA": "It relaxed to a structure nearer to the polar phase. It ended 0.02 Å rms from the pure polar phase, with 0 atoms over 0.7 Å from its sites, and 1% of the way to another variant of it."}, "what_explains_them_in_r²SCAN+rVV10": {"angles_deg": [90.0, 87.0, 90.0], "volume_per_cation_site_A3": 35.83, "density_g_per_cm3": 9.755, "by_element": {"Hf": {"coordination": 5.8, "bond_A": 2.091, "bader_charge_e": 2.74, "mean_born_charge_e": 5.31, "shift_against_O_pm_per_MV_per_cm": 0.81}, "O": {"coordination": 2.9, "bond_A": 2.092, "bader_charge_e": -1.37, "mean_born_charge_e": -2.66}}, "mean_stress_in_the_plane_GPa": 3.4, "effective_polar_frequency_per_cm": 198, "ions'_part_of_the_permittivity_33": {"linear": 19.5, "between fields of ±1 MV/cm": 19.5}}}}, "changes": {"from": "HfO2, as a (101) film at 0% biaxial strain", "the polar phase's static permittivity normal to the film": {"r²SCAN+rVV10": 0.1, "r²SCAN": 0.1, "PBEsol": 0.0, "LDA": 0.1, "methods_agree_on_the_sign": "too close to tell"}, "the polar phase's e33, in C/m²": {"r²SCAN+rVV10": 0.04, "r²SCAN": -0.01, "PBEsol": 0.04, "LDA": 0.08, "methods_agree_on_the_sign": "too close to tell"}, "the polar phase's d33 with its plane clamped, in pm/V": {"r²SCAN+rVV10": 0.49, "r²SCAN": 0.54, "PBEsol": 0.52, "LDA": 0.47, "methods_agree_on_the_sign": "yes"}, "the tetragonal phase's static permittivity normal to the film, with its fourfold axis at about 45° to the film's normal": {"r²SCAN+rVV10": 1.6, "r²SCAN": 1.1, "PBEsol": 1.0, "LDA": 0.9, "methods_agree_on_the_sign": "yes"}, "the monoclinic phase's static permittivity normal to the film, with its long axis (when stress-free) at about 45° to the film's normal, its twofold axis in the film's plane and the normal within its acute angle": {"methods_agree_on_the_sign": "yes", "note": "In at least one method the other case's monoclinic cell is far from its pure phase."}}, "r²SCAN+rVV10_structure_of_the_polar_phase": {"cell_A": [[10.469, 0.0, -0.092], [0.0, 10.138, 0.0], [-0.097, 0.0, 10.096]], "fractional_positions": {"Hf": "0.9841 0.9911 0.0003; 0.9841 0.9911 0.5003; 0.0160 0.7578 0.7498; 0.0160 0.7578 0.2498; 0.9841 0.4911 0.0003; 0.9841 0.4911 0.5003; 0.0160 0.2578 0.7498; 0.0160 0.2578 0.2498; 0.7660 0.9923 0.7498; 0.7660 0.9923 0.2498; 0.7340 0.7588 0.0003; 0.7340 0.7588 0.5003; 0.7660 0.4923 0.7498; 0.7660 0.4923 0.2498; 0.7340 0.2588 0.0003; 0.7340 0.2588 0.5003; 0.4841 0.9911 0.0003; 0.4841 0.9911 0.5003; 0.5160 0.7578 0.7498; 0.5160 0.7578 0.2498; 0.4841 0.4911 0.0003; 0.4841 0.4911 0.5003; 0.5160 0.2578 0.7498; 0.5160 0.2578 0.2498; 0.2660 0.9923 0.7498; 0.2660 0.9923 0.2498; 0.2340 0.7588 0.0003; 0.2340 0.7588 0.5003; 0.2660 0.4923 0.7498; 0.2660 0.4923 0.2498; 0.2340 0.2588 0.0003; 0.2340 0.2588 0.5003", "O": "0.8656 0.8559 0.8748; 0.8834 0.8561 0.6248; 0.8656 0.8559 0.3748; 0.8834 0.8561 0.1248; 0.9340 0.5902 0.8202; 0.8170 0.5899 0.5699; 0.9340 0.5902 0.3202; 0.8170 0.5899 0.0699; 0.8656 0.3559 0.8748; 0.8834 0.3561 0.6248; 0.8656 0.3559 0.3748; 0.8834 0.3561 0.1248; 0.9340 0.0902 0.8202; 0.8170 0.0899 0.5699; 0.9340 0.0902 0.3202; 0.8170 0.0899 0.0699; 0.6156 0.8941 0.8748; 0.6334 0.8939 0.6248; 0.6156 0.8941 0.3748; 0.6334 0.8939 0.1248; 0.6840 0.6598 0.8201; 0.5670 0.6601 0.5699; 0.6840 0.6598 0.3201; 0.5670 0.6601 0.0699; 0.6156 0.3941 0.8748; 0.6334 0.3939 0.6248; 0.6156 0.3941 0.3748; 0.6334 0.3939 0.1248; 0.6840 0.1598 0.8201; 0.5670 0.1601 0.5699; 0.6840 0.1598 0.3201; 0.5670 0.1601 0.0699; 0.3656 0.8559 0.8748; 0.3834 0.8561 0.6248; 0.3656 0.8559 0.3748; 0.3834 0.8561 0.1248; 0.4340 0.5902 0.8202; 0.3170 0.5899 0.5699; 0.4340 0.5902 0.3202; 0.3170 0.5899 0.0699; 0.3656 0.3559 0.8748; 0.3834 0.3561 0.6248; 0.3656 0.3559 0.3748; 0.3834 0.3561 0.1248; 0.4340 0.0902 0.8202; 0.3170 0.0899 0.5699; 0.4340 0.0902 0.3202; 0.3170 0.0899 0.0699; 0.1156 0.8941 0.8748; 0.1334 0.8939 0.6248; 0.1156 0.8941 0.3748; 0.1334 0.8939 0.1248; 0.1840 0.6598 0.8201; 0.0670 0.6601 0.5699; 0.1840 0.6598 0.3201; 0.0670 0.6601 0.0699; 0.1156 0.3941 0.8748; 0.1334 0.3939 0.6248; 0.1156 0.3941 0.3748; 0.1334 0.3939 0.1248; 0.1840 0.1598 0.8201; 0.0670 0.1601 0.5699; 0.1840 0.1598 0.3201; 0.0670 0.1601 0.0699"}}, "notes_on_the_results": {"doubts": ["The methods disagree widely on the tetragonal phase's mean static permittivity: from 59.6 to 111.5.", "In every method the monoclinic cell lies 33 to 36% of the way from the pure phase to another monoclinic variant, so its permittivity can be far from an undistorted one's."]}, "run_times": ["one phase's search with PET-MAD, and its r²SCAN+rVV10 relaxations in our DFT code, 3 runs (96 atoms): 83 to 106 s each on 4 vCPUs (AMD EPYC).", "one phase's r²SCAN+rVV10 relaxations in our DFT code as a clamped film, with starts and steps from PET-MAD, 3 runs (96 atoms): 237 to 561 s each on 8 vCPUs (Intel Xeon).", "r²SCAN+rVV10 relaxations and responses to fields and strains, for 3 phases, in our DFT code (96 atoms): 10,112 s on 16 vCPUs (Intel Xeon).", "the phases relaxed again in r²SCAN, in our DFT code, with steps from PET-MAD (96 atoms): 185 s on 8 vCPUs (AMD EPYC).", "r²SCAN relaxations and responses to fields and strains, for 3 phases, in our DFT code (96 atoms): 2,698 s on 16 vCPUs (Intel Xeon).", "the phases relaxed again in PBEsol, in our DFT code, with steps from PET-MAD (96 atoms): 114 s on 8 vCPUs (AMD EPYC).", "PBEsol relaxations and responses to fields and strains, for 3 phases, in our DFT code (96 atoms): 1,315 s on 16 vCPUs (AMD EPYC).", "the phases relaxed again in LDA, in our DFT code, with steps from PET-MAD (96 atoms): 173 s on 8 vCPUs (AMD EPYC).", "LDA relaxations and responses to fields and strains, for 2 phases, in our DFT code (96 atoms): 4,271 s on 16 vCPUs (Intel Xeon).", "HSE06 single points in our DFT code, with a search for lower electronic states (96 atoms): 1,078 s on 16 vCPUs (Intel Xeon)."]}